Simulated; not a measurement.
{"formula": "La2Bi2Ti3O12", "space_group": "Fmm2", "property": "spin–orbit splittings at the band edges", "method": {"name": "r²SCAN with spin–orbit coupling", "program": "dft", "known_error": "In our tests on 11 semiconductors with no atom heavier than tellurium, r²SCAN's split-off energies were typically 5% under the measured ones (in Carrier and Wei, arXiv:cond-mat/0403409), while its gaps are usually too narrow, and its spin splittings have had only one test against measurement (Sakano et al., arXiv:1205.3005)."}, "notes": ["The bands, and so the gap, were made self-consistent with spin–orbit coupling, with no atom moved.", "Coordinates of k are in the reciprocal axes of the conventional cell."], "structure": {"cell": {"a": 5.429, "b": 33.075, "c": 5.439}, "sites": [["La", "8c", 0, 0.0651, 0], ["Bi", "8c", 0, 0.2115, 0.0832], ["Ti", "4a", 0, 0, 0.4989], ["Ti", "8c", 0, 0.1274, 0.5019], ["O", "8b", 0.25, 0.25, 0.2968], ["O", "8c", 0, 0.0583, 0.4973], ["O", "8c", 0, 0.181, 0.4877], ["O", "8d", 0.2509, 0, 0.7464], ["O", "16e", 0.2497, 0.115, 0.2479]], "relaxed_in": "r²SCAN", "starting_structure": "a calculated one from the Alexandria database"}, "values": {"r²SCAN_gap_without_the_coupling_eV": 2.54, "r²SCAN_gap_with_the_coupling_eV": 2.55, "valence_top_at": "near k = (0.5, 0.08, 0.5)", "conduction_bottom_at": "near k = (0, 0.86, 0)", "valence_spin_splitting_meV": 6, "valence_spin_splitting_coefficient_α_eV_Å": 0.06, "conduction_spin_splitting_meV": 0, "conduction_spin_splitting_coefficient_α_eV_Å": "under 0.05"}, "ground_state": {"method": "r²SCAN", "program": "dft", "energy_above_hull_meV_per_atom": 0, "magnetic_order": "none"}, "notes_on_the_results": {"notes": ["Without the coupling, the conduction edge at the zone-boundary point k = (0, 1, 0) has three levels within 292 meV. With it, the second pair of levels there lies 288 meV higher than the first, and the third 292 meV higher. The closest fit to one threefold level has a split-off energy of under 1 meV. That doesn't count as a value, since they may be unrelated f levels of La.", "Without the coupling, the valence edge isn't a threefold level that lies clear of the other bands, so it gets no split-off energy.", "Spins at the valence edge: the band's two branches lie 6.0 meV apart. The edge lies 0.079 Å⁻¹ from the zone-boundary point k = (0.5, 0.5, 0.5), where time reversal makes them meet, and 3.0 meV higher than the band there. Near that point they part by 2αk, with a linear coefficient α of 0.06 eV Å roughly along [3 −1 0], under 0.05 roughly along [1 0 −2], and next to nothing at right angles to both. The spins mix Rashba's pattern with a radial one. Their component along any one axis makes up at most 86% of their squared length, with each direction of k weighted by its splitting squared. Rashba's pattern makes up 23% of the spins' squared length, with the same weights.", "Spins at the conduction edge: the band's two branches lie within 1 meV of each other. Near the zone-boundary point k = (0, 1, 0) they have no splitting that is linear in k, or one with a coefficient under 0.05 eV Å. The fit gives about 0.008, which is too small to be resolved here.", "The remaining notes are on the crystal's structure and ground state.", "Without spin–orbit coupling, a wide gap in r²SCAN of an oxide of Bi is typically within about 10% of the measured edge of absorption."]}, "run_times": {"this_property": ["r²SCAN+SOC single point with band energies (19 atoms, 49 k-points, with a search for the band edges over many further k-points): 1.7 min on 16 vCPUs (AMD EPYC)."]}}